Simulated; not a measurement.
{"formula": "Cs2CuCl4", "space_group": "Pnma", "property": "dielectric response", "method": {"name": "r²SCAN+rVV10 finite displacements for the vibrations and the Born charges, by forces and Berry phases, and HSE06 perturbation theory for the electronic permittivity, at 0 K, in its magnetic order and averaged over that order's domains", "program": "dft", "known_error": "In our tests of this method on magnetic insulators in which HSE06 gave a value, most of them with a U, the electronic permittivity was typically 5% from the measured one (12 crystals, whose mean errors reached 10%), and the static one typically 7% (15, many measured at room temperature, whose mean errors reached 21%)."}, "notes": ["Perturbation theory here doesn't take r²SCAN with spin, so the electronic permittivity is HSE06's, on the same structure.", "The indices and the reflectance, at normal incidence, hold well below the gap and above the vibrations, and the polarisability is by Clausius and Mossotti's relation. A single permittivity is a mean over directions, and the single index and the reflectance follow from the mean electronic permittivity. The principal indices are listed lowest first, and the birefringence is their spread.", "Tensors have x along a and y in the plane of a and b, and a Born tensor is that of the atom at its site's listed position, with a row for each direction of the field. An element's sites are numbered in the structure's order.", "The listed frequencies are harmonic, at Γ and transverse, with each degenerate set given once. Stability away from Γ wasn't calculated.", "The remaining notes are on the crystal's structure and ground state.", "A real form can lie above another if it is made at high pressure or temperature. DFT can also misrank two forms, as r²SCAN puts rutile above anatase, and hcp Co above bcc.", "Without a U, the gap in r²SCAN+rVV10 of a compound with moments on an open d shell can be several times too narrow.", "r²SCAN+rVV10 can choose the wrong magnetic order, or give one to a crystal that really has none."], "caution": "Some of these results are doubtful; see the notes after them.", "structure": {"cell": {"a": 9.673, "b": 7.49, "c": 12.2}, "sites": [["Cs", "4c", 0.0091, 0.25, 0.1702], ["Cs", "4c", 0.1323, 0.25, 0.6059], ["Cu", "4c", 0.2308, 0.25, 0.9189], ["Cl", "4c", 0.0031, 0.25, 0.8787], ["Cl", "4c", 0.3491, 0.25, 0.077], ["Cl", "8d", 0.2067, 0.0167, 0.357]], "relaxed_in": "r²SCAN+rVV10", "starting_structure": "a measured one from the Crystallography Open Database"}, "values": {"static_permittivity": 6.17, "electronic_permittivity": 2.8, "ionic_permittivity": 3.38, "refractive_index": 1.67, "principal_refractive_indices": [1.649, 1.669, 1.7], "birefringence": 0.051, "reflectance_below_the_gap": 0.063, "electronic_polarisability_Å3_per_formula_unit": 19.8, "static_permittivity_tensor": [[5.46, 0, 0], [0, 7.42, 0], [0, 0, 5.65]], "electronic_permittivity_tensor": [[2.78, 0, 0], [0, 2.89, 0], [0, 0, 2.72]], "born_charges_e": [{"site": "Cs1", "mean": 1.36, "tensor": [[1.35, 0, -0.06], [0, 1.36, 0], [-0.02, 0, 1.37]]}, {"site": "Cs2", "mean": 1.3, "tensor": [[1.36, 0, 0.1], [0, 1.21, 0], [-0.01, 0, 1.34]]}, {"site": "Cu", "mean": 1.56, "tensor": [[1.55, 0, 0.22], [0, 1.82, 0], [0.29, 0, 1.3]]}, {"site": "Cl1", "mean": -1.03, "tensor": [[-1.6, 0, -0.01], [0, -0.57, 0], [-0.22, 0, -0.92]]}, {"site": "Cl2", "mean": -1.02, "tensor": [[-1.06, 0, -0.34], [0, -0.58, 0], [-0.25, 0, -1.42]]}, {"site": "Cl3", "mean": -1.08, "tensor": [[-0.8, 0.1, -0.19], [0.31, -1.62, 0.47], [-0.1, 0.18, -0.83]]}], "infrared_active_frequencies_cm-1": [32, 38, 41, 48, 53, 59, 59, 63, 64, 74, 79, 80, 87, 88, 98, 100, 109, 112, 119, 130, 132, 138, 146, 150, 251, 251, 287, 295, 297, 297, 302], "permittivity_that_each_adds": [0.14, 0.0, 0.14, 0.37, 0.21, 0.76, 0.0, 0.05, 0.06, 0.04, 0.19, 0.06, 0.22, 0.19, 0.03, 0.0, 0.03, 0.08, 0.19, 0.19, 0.01, 0.0, 0.05, 0.0, 0.04, 0.02, 0.06, 0.06, 0.01, 0.0, 0.17], "other_optical_frequencies_cm-1": [27, 27, 28, 29, 33, 36, 37, 39, 42, 45, 45, 49, 50, 50, 51, 53, 57, 61, 64, 71, 71, 76, 77, 77, 80, 82, 85, 91, 100, 115, 116, 121, 125, 133, 135, 135, 135, 139, 141, 149, 152, 244, 248, 284, 285, 299, 300, 301, 302, 302], "highest_polar_longitudinal_frequency_cm-1": 328}, "measured": ["Measured: refractive index 1.625 (at 589 nm, least principal value).", "Measured: refractive index 1.648 (at 589 nm, middle principal value)."], "ground_state": {"method": "r²SCAN+rVV10", "program": "dft", "energy_above_hull_meV_per_atom": 14, "magnetic_order": "ferrimagnetic", "kind_of_order_is_decided_in_this_method": false}, "notes_on_the_results": {"notes": ["Of the 3.38 that the ions add to the mean permittivity, 0.76 comes from the vibration at 59 cm⁻¹ (kinetic energy 51% Cl and 40% Cs) and 0.37 from that at 48 cm⁻¹ (80% Cl and 15% Cs). The lowest vibration that adds 0.1 or more is at 32 cm⁻¹ (67% Cs, 20% Cl and 13% Cu), and adds 0.14. The polar vibrations' mean frequency, weighted by what each adds and taken over inverse squares, is 63 cm⁻¹.", "The lowest optical vibration's kinetic energy is 71% Cs and 21% Cl, and the highest one's 53% Cl and 47% Cu.", "Where the gap without exact exchange is narrow or closed, as it is here, HSE06's electronic permittivity can be far off.", "The structure's symmetry forbids piezoelectricity.", "For comparison, the crystal was relaxed again and calculated wholly in PBEsol, with a U of 7 eV on Cu, without dispersion forces. Its volume there is 0.8% larger. Its gap on the k-mesh is then 0.86 eV. That gives a mean electronic permittivity of 3.34 and a static one of 8.85, with the lowest vibration at 7 cm⁻¹. That relaxation, and any run in PBEsol with phonons or Berry phases, count in this record's times, but not in its values.", "The remaining notes are on the crystal's structure and ground state.", "The crystal lies 14 meV per atom above another structure of this formula, one built by analogy in space group Cmce.", "The magnetic order is undecided, since the lowest states are too close to rank with confidence.", "The gap depends on the order: in r²SCAN+rVV10 and on the same k-points, another state, with opposed spins and no net moment, has a gap that is 0.16 eV wider."]}, "run_times": {"this_property": ["r²SCAN+rVV10 finite-difference Γ-point phonons with their ground state (28 atoms, 54 k-points, spin-polarised): 1.8 h on 16 vCPUs (Intel Xeon).", "r²SCAN+rVV10 single point with Berry-phase polarisation, 105 runs (28 atoms, 60 k-points, spin-polarised): 42 s to 3.5 min each on 16 vCPUs, summing to 3.5 h.", "HSE06 single point (28 atoms, 12 k-points, spin-polarised): 3.6 min on 16 vCPUs (Intel Xeon).", "HSE06 DFPT permittivity and Born charges with their ground state (28 atoms, 12 k-points, further k-points of its own for the field's response, spin-polarised): 48 min on 32 vCPUs (Intel Xeon).", "PBEsol+U single point, 2 runs (28 atoms, 12 k-points, spin-polarised): 40 to 48 s each on 4 vCPUs (AMD EPYC).", "PBEsol+U single point, 2 runs (28 atoms, spin-polarised): 48 s (54 k-points) and 50 s (64 k-points) on 16 vCPUs (AMD EPYC).", "PBEsol+U search for the lowest filling of the orbitals (28 atoms, 4 k-points, spin-polarised, light settings): 57 s on 4 vCPUs (AMD EPYC).", "PBEsol+U relaxation (28 atoms, 24 k-points, spin-polarised, 5 steps): 46 s on 16 vCPUs (AMD EPYC).", "PBEsol+U single point with band energies, 2 runs (28 atoms, 54 k-points, spin-polarised): 64 s (bands at 10 k-points) and 2.3 min (bands at 74 k-points) on 16 vCPUs (AMD EPYC).", "PBEsol+U DFPT Γ-point phonons, permittivity and Born charges with their ground state (28 atoms, 36 k-points, further k-points of its own for the field's response, spin-polarised): 32 min on 16 vCPUs (Intel Xeon).", "PBEsol+U DFPT Γ-point phonons with their ground state (28 atoms, 96 k-points, spin-polarised): 71 min on 16 vCPUs (Intel Xeon).", "Together these used 142 vCPU-hours."]}}